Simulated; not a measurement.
{"formula": "AlSb", "space_group": "F-43m", "property": "relaxed structure and ground state", "method": {"name": "PBE", "program": "dft", "in_general": "The crystal is relaxed with density functional theory in a plane-wave PAW code, using PBE, a GGA functional, with spin. DFT starts from a learned potential's guess (PET-MAD or PET-OMat) where that lies near the starting structure, and from the starting structure too where the guess goes far. A few collinear magnetic orders are tried wherever a moment survives, and the relaxation keeps the starting symmetry unless such an order lowers it. All this is at 0 K, for perfectly ordered crystals, without zero-point energy, spin–orbit coupling, a Hubbard U or long-range dispersion forces."}, "structure": {"cell": {"a": 6.226}, "sites": [["Al", "4a", 0, 0, 0], ["Sb", "4c", 0.25, 0.25, 0.25]], "relaxed_in": "PBE", "starting_structure": "a measured one from the Crystallography Open Database", "before_relaxation": {"space_group": "F-43m", "cell": {"a": 6.126}, "sites": [["Al", "4a", 0, 0, 0], ["Sb", "4c", 0.25, 0.25, 0.25]]}}, "values": {"volume_Å3_per_atom": 30.16, "density_g_per_cm3": 4.09, "formation_energy_eV_per_atom": -0.172, "band_gap_eV": 1.24, "least_direct_gap_eV": 1.28, "magnetic_order": "none"}, "measured": ["Measured at an unlisted temperature: a = 6.135 Å (Wyckoff, Crystal Structures, volume 1, 1963; COD 9008832). The relaxed volume is 4.5% larger.", "The calculation began from the structure of COD 1010152 (Owen and Preston, Proceedings of the Physical Society of London, 1923, doi:10.1088/1478-7814/36/1/339)."], "notes_on_the_results": {"notes": ["Relaxed AlSb: space group F-43m, 2 atoms in the primitive cell, 30.16 Å³ per atom, 4.09 g/cm³", "Neighbours: Al has 4 Sb at 2.70 Å [tetrahedron]. Sb has 4 Al at 2.70 Å [tetrahedron].", "Formation energy: −0.172 eV per atom, from fcc Al (space group Fm-3m) and rhombohedral Sb (space group R-3m).", "Magnetism: no moments survive from a start with parallel spins.", "Band gap (PBE): 1.24 eV, indirect, from Γ to L. The least direct gap is 1.28 eV, at Γ."]}, "run_times": {"this_calculation": ["PBE single point, 2 runs (2 atoms): 1 s (9×9×9 k-mesh) and 2 s (6×6×6 k-mesh, spin-polarised) on 4 vCPUs (Intel Xeon).", "PBE relaxation (2 atoms, 6×6×6 k-mesh, 4 steps): 3 s on 4 vCPUs (Intel Xeon).", "PBE single point with band energies, 4 runs (2 atoms): from 1 s (5×5×5 k-mesh, bands at 46 k-points) to 2 s (9×9×9 k-mesh, bands at 7 k-points) on 4 vCPUs (Intel Xeon), summing to 6 s.", "Together these used 48 vCPU-seconds."]}}